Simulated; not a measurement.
{"formula": "MgNiPt2", "space_group": "I4/mmm", "property": "electric field gradients and quadrupole couplings", "method": {"name": "r²SCAN", "program": "our DFT code", "known_error": "These runs use our DFT code's usual PAW data, as the ground state did."}, "notes": ["The gradients are for atoms at rest. Vzz is the tensor's principal value of largest size. A coupling is the size of eQVzz/h, for the isotope's tabulated quadrupole moment Q (Stone, IAEA, INDC(NDS)-0833, 2021).", "Spin–orbit coupling is left out, which can move the gradients at and beside Pt. In our tests it moved some heavy elements' by next to nothing, and Bi's in Bi₂Se₃ by over half.", "We haven't compared a gradient at Pt with measurement, so the known error doesn't cover it.", "The gradients are those of the magnetic state, whose order, uneven filling of the orbitals or slight distortion can give a site a gradient or an asymmetry that the structure's symmetry forbids. Where it makes a site's atoms differ, the largest is given. An NQR line leaves out the hyperfine field of that order, which would split it.", "The remaining notes are on the crystal's structure and ground state.", "r²SCAN can give a metal moments that are too large, or that the real one lacks, and can choose the wrong order."], "caution": "Some of these results are doubtful; see the notes after them.", "values": {"sites": {"Mg": {"Vzz_1e21_V_per_m2": -0.78, "asymmetry": 0.0, "isotope": "25Mg", "quadrupole_coupling_size_MHz": 3.76, "highest_NQR_line_MHz": 1.13}, "Ni": {"Vzz_1e21_V_per_m2": 8.06, "asymmetry": 0.0, "isotope": "61Ni", "quadrupole_coupling_size_MHz": 31.6, "highest_NQR_line_MHz": 15.8}, "Pt": {"Vzz_1e21_V_per_m2": 17.0, "asymmetry": 0.0, "Vzz_axis": "along c"}}}, "structure": {"cell": {"a": 3.951, "c": 7.299}, "sites": [["Mg", "2a", 0, 0, 0], ["Ni", "2b", 0, 0, 0.5], ["Pt", "4d", 0, 0.5, 0.25]], "relaxed_in": "r²SCAN", "starting_structure": "a calculated one from the Alexandria database"}, "ground_state": {"method": "r²SCAN", "program": "our DFT code", "energy_above_hull_meV_per_atom": 46, "magnetic_order": "ferromagnetic"}, "notes_on_the_results": {"notes": ["By Löwdin's projections in our DFT code, Pt's d orbitals hold 9.23 electrons, and dxy + dx²−y² − (dxz + dyz)/2 − dz² is −0.11, with z along the axis of Vzz. These counts move charge from anions to cations, so they compare only between sites with like neighbours, and to about 0.03 electron. A positive imbalance makes Vzz more positive, but uneven p orbitals, which aren't counted, often outweigh it.", "The gradient at Pt is what is left of large parts that cancel.", "The gradient at Ni is less sure than the known error says. In our repeats of gradients over 0.3 × 10²¹ V/m² that passed our other checks, our DFT code's and VASP's sizes differed by over a quarter at 17 of 48 sites of Ni, against 4% of the sites of most other elements.", "At Mg and Ni, a coarser mesh of k-points may change the gradient by up to a quarter, or by 0.04 × 10²¹ V/m² where it is small."]}, "run_times": {"this_property": ["Our DFT code, r²SCAN single point with electric field gradients (4 atoms, 18,000 k-points, spin-polarised): 1.8 min on 16 vCPUs (Intel Xeon).", "Our DFT code, r²SCAN single point with electric field gradients on a coarser k-mesh as a check (4 atoms, 6,912 k-points, spin-polarised): 1.8 min on 4 vCPUs (Intel Xeon).", "Our DFT code, r²SCAN single point (4 atoms, 3,888 k-points, spin-polarised): 80 s on 4 vCPUs (Intel Xeon).", "Together these used 41 vCPU-minutes."]}}